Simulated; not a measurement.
{"formula": "CeGa2Al2", "space_group": "I4/mmm", "property": "magnetic ground state among collinear orders", "method": {"name": "r²SCAN", "program": "dft", "known_error": "On compounds of Ce, Yb and the actinides in our tests, it told rightly whether a magnet has a net moment or is an antiferromagnet in 29 of 41, and gave moments to 30 of 43 that have no magnetic order."}, "notes": ["The moments are spins alone, and a site's is that within a sphere whose radius is about 0.4 of its atom's shortest bond.", "The polarisation is averaged over about 0.1 eV.", "r²SCAN leaves the 4f electron of trivalent Ce at the Fermi level, which can make an insulator a metal. A partly filled 4f shell has several states in r²SCAN, and a calculation can end in one that is up to 0.1 eV per atom above the lowest.", "r²SCAN can give a metal moments that are too large, or that the real one lacks, and can choose the wrong order.", "The moment on Ce is the spin alone, without the orbital moment, which opposes the spin and is usually larger."], "caution": "Some of these results are doubtful; see the notes after them.", "values": {"magnetic_order": "ferromagnetic", "kind_of_order_is_decided_in_this_method": false, "net_moment_μB_per_formula_unit": 1.19, "magnetisation_T": 0.14, "site_moments_μB": {"Ce": 1.04}, "spin_polarisation_at_fermi_level_percent": 6, "list_of_orders_from_another_structure_or_filling": [{"order": "spins opposed in half of the Ce–Ce pairs at 4.20 Å and half at 6.32 Å", "energy_meV_per_magnetic_atom": -54}, {"order": "spins opposed in none of the Ce–Ce pairs at 4.20 Å and all at 6.32 Å", "energy_meV_per_magnetic_atom": -32}, {"order": "spins opposed in all of the Ce–Ce pairs at 4.20 Å and half at 6.32 Å", "energy_meV_per_magnetic_atom": -1.7}, {"order": "parallel spins", "energy_meV_per_magnetic_atom": 0}]}, "measured": ["Measured: ordered moment 1.2 μB (for Ce).", "Measured: ordered moment 1.18 μB (ThCr2Si2 type, for Ce, neutron diffraction)."], "structure": {"cell": {"a": 4.216, "c": 11.129}, "sites": [["Ce", "2a", 0, 0, 0], ["Ga", "4e", 0, 0, 0.3871], ["Al", "4d", 0, 0.5, 0.25]], "relaxed_in": "r²SCAN", "starting_structure": "a calculated one from the Materials Project"}, "ground_state": {"method": "r²SCAN", "program": "dft", "energy_above_hull_meV_per_atom": 0}, "notes_on_the_results": {"notes": ["By their coarse meshes of k-points, the list's energies can be several meV off.", "The magnetic order is undecided, since the lowest states are too close to rank with confidence. One of them has opposed spins and no net moment, and the values are for another.", "This is the lowest state found from five collinear starts. The list's distances and energies, per Ce, are from rougher runs with fewer k-points, on the structure to which parallel spins first relaxed. With the two compared states relaxed and with the full k-points, the best other state lies 2.3 meV per Ce higher. The list leaves out the state without moments, which lies at +150.", "Parallel spins gain 61 meV per Ce by a distortion that changes the crystal's symmetry, to which an opposed order led, and the comparison allows for that. Much of that gain may come from another filling of the f orbitals, and not from the atoms' moves.", "A distortion to a lower symmetry strains the crystal by up to 0.2%, which is averaged out in the structure that is given.", "The list is from before parallel spins gained 61 meV per Ce, so its differences hold much of that gain, and aren't couplings of the spins."]}}